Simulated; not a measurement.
{"title": "Electromigration barriers: the Al adatom on Al(110)", "crystal": {"formula": "Al", "structure": "fcc", "space group": "Fm-3m (225)", "r²SCAN conventional cell's edges in Å, and its angles": [3.995, 3.995, 3.995, 90.0, 90.0, 90.0]}, "face": "An ideal cut, bare and relaxed, with no search for a reconstruction.", "method": "Plane-wave PAW DFT, in a periodic slab of 84 atoms, 8.4 Å thick, with its lowest layers held, about 15 Å of vacuum and a dipole correction, at the perfect crystal's lattice at 0 K, with no spin–orbit coupling or zero-point energy. The learned potential PET-MAD proposed the starting structures, and gives none of the values. Structures and vibrations are r²SCAN's, without spin, with 0.25 eV of Gaussian smearing and k-points about 0.20 Å⁻¹ apart. Energies are single points on an interpolated mesh that is twice as fine, extrapolated from 0.15 eV of smearing to none, each with a search for lower electronic and magnetic states at 0.39 Å⁻¹. PBEsol and RPBE take those structures, scaled to their own volumes of the crystal. The smooth cutoff's middle is 360 eV in r²SCAN and 360 eV in the others. The vibrations of the saddle of hop 2 and the saddle of hop 4 were run separately, in 3 minutes on an H100, and aren't among its listed runs.", "lab_check": "This method missed its lab check. The main method differed from 11 measured barriers of a metal's own adatom, on faces of Al, Cu, Ir, Rh and W, by 22% on average (9 too high), and gave no value for 1 more. Our limit for passing is 20%. Vacancies, formation energies and compounds' faces are unchecked.", "our_tests": "In r²SCAN, on pure metals, larger slabs moved 47 defects' easiest barriers on average by 5% of their mean size (0.29 eV at most, and 8 by over 10%), their formation energies by 10% (0.22 eV, and 22), and 39 activation energies by 4% (0.28 eV, and 7). Denser k-points moved barriers and activation energies by under 1% on average, and δD's prefactor by up to twofold. Compounds' faces weren't tested so. A search can miss a lower form or route. ", "about": "As this defect travels it carries 1 Al atom with it. A migration barrier is the highest saddle of the lowest route found on which the defect advances without end, over the lowest form that has the same atoms, which needn't lie on that route. How much it carries depends on its number too, so the activation energy adds its formation energy, with atoms taken from or given to the bulk. δD is its number per area in equilibrium, with its vibrations' entropy, times its diffusion coefficient and an atom's volume, on a terrace with no steps or thermal expansion. Neither δD nor the activation energy is given where it forms for under 0.15 eV in this slab, since a face with so cheap a defect wouldn't stay as it was cut. Rates are from classical harmonic transition-state theory, with the forms in equilibrium with each other, and are poor for barriers under about 0.15 eV. All methods use r²SCAN's vibrations of all the free atoms, in which any mode under 0.7 THz counts as that, but for a saddle's unstable one. Diffusion is that of a walk on the listed hops. A hop with no prefactor of its own takes that of r²SCAN's limiting one, and a form with no vibrations of its own takes the entropy of r²SCAN's lowest. The walk's count of parallel paths can be threefold off. The temperatures stand for a working chip, an accelerated test and the hottest step in making its wiring, at zero pressure. The current's force isn't calculated here. Lengths are in Å, volumes in Å³, charges in e and moments in μB. Bader charges are rough, and are left out where the program found their basins unstable.", "search": {"about": "The potential tried the extra atom's hops, alone and in exchange with a neighbour. The defect could have at most two further misplaced atoms or empty sites, within about 5 Å, and no deeper than 1.6 Å. It sought no saddle over 7 eV. r²SCAN screened the likely hops by single points, and refined the lowest routes by climbing-image elastic bands.", "on the potential": {"forms": 4, "elastic bands": 38}, "in r²SCAN": {"single points": 9, "relaxations": 2, "elastic bands": 4}}, "formation energy of its lowest form, eV": {"r²SCAN": 0.03, "PBEsol": 0.07, "RPBE": 0.0, "spread": "0.07 eV"}, "supercell": [[8.4744, -7.9898, 0.0], [8.4744, 7.9898, 0.0], [0.0, 0.0, 23.0]], "top layers of the clean face, in r²SCAN": {"Al": {"mean Bader charge": 0.02}}, "forms, with energies over each method's lowest": [{"form": 1, "energy, eV": {"r²SCAN": 0.0, "PBEsol": 0.0, "RPBE": 0.0}, "in r²SCAN": {"parts": [{"part": "Al adatom", "height over the top": 1.39, "straight beneath": "Al, 2.7 down", "neighbours": {"Al": "4 at 2.71, 1 at 2.75"}, "Bader charge": 0.0}], "structure": {"elements, in order": "Al85", "positions": [[0.0, 0.0, 6.5], [9.8868, -5.9923, 7.9124], [0.0, 0.0, 9.3248], [2.8248, 0.0, 6.5], [4.2372, 1.9974, 7.9124], [2.8248, 0.0, 9.3248], [5.6496, -3.9949, 6.5], [7.062, -1.9974, 7.9124], [5.6496, -3.9949, 9.3248], [5.6496, 0.0, 6.5], [7.062, 1.9974, 7.9124], [5.6496, 0.0, 9.3248], [5.6496, 3.9949, 6.5], [7.062, 5.9923, 7.9124], [5.6496, 3.9949, 9.3248], [8.4744, -3.9949, 6.5], [9.8868, -1.9974, 7.9124], [8.4744, -3.9949, 9.3248], [8.4744, 0.0, 6.5], [9.8868, 1.9974, 7.9124], [8.4744, 0.0, 9.3248], [8.4744, 3.9949, 6.5], [9.8868, 5.9923, 7.9124], [8.4744, 3.9949, 9.3248], [11.2992, -3.9949, 6.5], [12.7116, -1.9974, 7.9124], [11.2992, -3.9949, 9.3248], [11.2992, 0.0, 6.5], [12.7116, 1.9974, 7.9124], [11.2992, 0.0, 9.3248], [11.2992, 3.9949, 6.5], [4.2372, -1.9974, 7.9124], [11.2992, 3.9949, 9.3248], [14.124, 0.0, 6.5], [7.062, -5.9923, 7.9124], [14.124, 0.0, 9.3248], [9.8868, -5.9922, 10.7293], [-0.0082, 0.0127, 12.1736], [9.8867, -5.9913, 13.5428], [-0.0614, 0.1073, 15.0197], [4.241, 1.9974, 10.7316], [2.8329, 0.0127, 12.1735], [4.297, 1.9975, 13.5596], [2.887, 0.1077, 15.0192], [7.0671, -2.0036, 10.756], [5.6293, -3.9797, 12.1461], [7.0663, -2.0278, 13.6639], [5.6124, -4.0158, 14.9114], [7.0774, 1.9974, 10.7599], [5.6698, -0.0154, 12.1464], [7.0998, 1.9972, 13.6121], [5.6863, 0.0209, 14.9118], [7.0671, 5.9985, 10.7561], [5.67, 4.0102, 12.1462], [7.0668, 6.0222, 13.6638], [5.6871, 3.9737, 14.9116], [9.8869, -2.0149, 10.7782], [8.4659, -4.0072, 12.1734], [9.8869, -2.1029, 13.7498], [8.4128, -4.1022, 15.0208], [9.8868, 1.9973, 10.7683], [8.4908, -0.0356, 12.1644], [9.887, 1.997, 13.652], [8.4826, -0.0229, 14.9269], [9.8868, 6.0097, 10.7783], [8.4909, 4.03, 12.1643], [9.887, 6.0973, 13.7499], [8.483, 4.017, 14.9267], [12.7067, -2.0035, 10.756], [11.3076, -4.0072, 12.1733], [12.7074, -2.0277, 13.6638], [11.3618, -4.1029, 15.02], [12.6961, 1.9974, 10.7599], [11.2829, -0.0355, 12.1645], [12.6741, 1.9972, 13.6122], [11.2913, -0.0229, 14.9272], [4.2322, -1.9914, 10.756], [11.2827, 4.0299, 12.1643], [4.2326, -1.9677, 13.6631], [11.2911, 4.0172, 14.927], [7.058, -5.9924, 10.7315], [14.104, -0.0153, 12.1464], [7.0029, -5.9922, 13.5603], [14.0875, 0.021, 14.9115], [1.4134, 1.997, 16.2894]]}}}, {"form": 2, "energy, eV": {"r²SCAN": 0.25, "PBEsol": 0.34, "RPBE": 0.24}, "in r²SCAN": {"parts": [{"part": "Al vacancy", "site's depth under the top": 0.0}, {"part": "Al adatom", "height over the top": 1.32, "straight beneath": "Al, 2.7 down", "neighbours": {"Al": "5 at 2.70 to 2.72"}}, {"part": "Al adatom", "height over the top": 1.32, "straight beneath": "Al, 2.7 down", "neighbours": {"Al": "1 at 2.70, 4 at 2.72"}}], "the parts' distances from each other": [2.72, 2.73, 2.71]}}], "hops, with energies likewise": [{"hop": 1, "from form": 1, "to form": 2, "moves": ["Al goes 2.56 Å, from Al's site to off the sites"], "saddle, eV": {"r²SCAN": 0.45, "PBEsol": 0.47, "RPBE": 0.4}, "r²SCAN Vineyard prefactor from form 1, THz": 5.2}, {"hop": 2, "from form": 1, "to form": 1, "moves": ["Al goes 2.82 Å"], "saddle, eV": {"r²SCAN": 0.61, "PBEsol": 0.55, "RPBE": 0.55}, "r²SCAN Vineyard prefactor from form 1, THz": 7.1}, {"hop": 3, "from form": 1, "to form": 1, "moves": ["Al goes 2.81 Å, from off the sites to Al's site", "Al goes 2.8 Å, from Al's site to off the sites"], "saddle, eV": {"r²SCAN": 0.62, "PBEsol": 0.52, "RPBE": 0.51}, "r²SCAN Vineyard prefactor from form 1, THz": 17.0}, {"hop": 4, "from form": 1, "to form": 1, "moves": ["Al goes 2.87 Å, from off the sites to Al's site", "Al goes 2.87 Å, from Al's site to off the sites"], "saddle, eV": {"r²SCAN": 0.64, "PBEsol": 0.53, "RPBE": 0.53}, "r²SCAN Vineyard prefactor from form 1, THz": 37.0}], "directions": {"along [-110]": {"the hops in one period of r²SCAN's route, each in some orientation and sense": [1, 1], "limiting hop": {"r²SCAN": 1, "PBEsol": 1, "RPBE": 1}, "migration barrier, eV": {"r²SCAN": 0.45, "PBEsol": 0.47, "RPBE": 0.4, "spread": "0.07 eV, or 16% of their mean size"}, "rates": {"r²SCAN unstable mode, i THz": 2.1, "r²SCAN Vineyard prefactor from form 1, in the fixed cell, THz": 5.2, "log10 of the passages over one such saddle each way, per second, over the number of defects in the lowest form": {"100 °C": {"r²SCAN": 6.6, "PBEsol": 6.4, "RPBE": 7.4, "spread": 1.0}, "300 °C": {"r²SCAN": 8.7, "PBEsol": 8.6, "RPBE": 9.2, "spread": 0.6}, "400 °C": {"r²SCAN": 9.3, "PBEsol": 9.2, "RPBE": 9.7, "spread": 0.5}}}, "log10 of the defect's own diffusion coefficient at 300 °C, in cm²/s": {"r²SCAN": -6.3, "PBEsol": -6.0, "RPBE": -5.6}, "limiting saddle, in r²SCAN": {"moving atoms": [{"element": "Al", "off the straight line": 0.15, "neighbours": {"Al": "1 at 2.58, 1 at 2.61, 1 at 2.65, 1 at 2.82, 1 at 2.99"}, "Bader charge": -0.2}], "structure": {"elements, in order": "Al85", "positions": [[0.0, 0.0, 6.5], [9.8868, -5.9923, 7.9124], [0.0, 0.0, 9.3248], [2.8248, 0.0, 6.5], [4.2372, 1.9974, 7.9124], [2.8248, 0.0, 9.3248], [5.6496, -3.9949, 6.5], [7.062, -1.9974, 7.9124], [5.6496, -3.9949, 9.3248], [5.6496, 0.0, 6.5], [7.062, 1.9974, 7.9124], [5.6496, 0.0, 9.3248], [5.6496, 3.9949, 6.5], [7.062, 5.9923, 7.9124], [5.6496, 3.9949, 9.3248], [8.4744, -3.9949, 6.5], [9.8868, -1.9974, 7.9124], [8.4744, -3.9949, 9.3248], [8.4744, 0.0, 6.5], [9.8868, 1.9974, 7.9124], [8.4744, 0.0, 9.3248], [8.4744, 3.9949, 6.5], [9.8868, 5.9923, 7.9124], [8.4744, 3.9949, 9.3248], [11.2992, -3.9949, 6.5], [12.7116, -1.9974, 7.9124], [11.2992, -3.9949, 9.3248], [11.2992, 0.0, 6.5], [12.7116, 1.9974, 7.9124], [11.2992, 0.0, 9.3248], [11.2992, 3.9949, 6.5], [4.2372, -1.9974, 7.9124], [11.2992, 3.9949, 9.3248], [14.124, 0.0, 6.5], [7.062, -5.9923, 7.9124], [14.124, 0.0, 9.3248], [9.8846, -5.9959, 10.7316], [-0.0012, 0.0189, 12.1876], [9.9437, -6.0797, 13.626], [-0.1083, 0.044, 15.0246], [4.2329, 1.9962, 10.6901], [2.8404, -0.0043, 12.1823], [4.3325, 2.0181, 13.4003], [3.4684, 1.2004, 15.7283], [7.0785, -2.0126, 10.7555], [5.6382, -3.9592, 12.1599], [7.0775, -2.0084, 13.6682], [5.6142, -3.9737, 14.9109], [7.0781, 2.0006, 10.7531], [5.6836, -0.0251, 12.1507], [7.1389, 2.0056, 13.5926], [5.7367, 0.0669, 14.9471], [7.0732, 6.0077, 10.7468], [5.6836, 4.0295, 12.1365], [7.0492, 6.0097, 13.6466], [5.6781, 3.9289, 14.9259], [9.8847, -2.0136, 10.7785], [8.483, -4.0248, 12.1945], [9.8995, -2.0851, 13.7299], [8.423, -4.0335, 15.0191], [9.8892, 2.0013, 10.7724], [8.5022, -0.0338, 12.1651], [9.9046, 2.0118, 13.6644], [8.5053, -0.0154, 14.9274], [9.8916, 6.0134, 10.7638], [8.503, 4.0453, 12.1697], [9.8876, 6.1125, 13.7117], [8.4886, 4.0432, 14.9299], [12.7047, -2.0017, 10.7604], [11.2859, -4.0103, 12.1645], [12.7073, -2.0535, 13.6786], [11.3439, -4.1361, 14.9871], [12.7097, 2.0034, 10.7624], [11.2939, -0.0282, 12.1597], [12.6944, 2.0108, 13.6271], [11.3019, -0.018, 14.9211], [4.2443, -1.9916, 10.7546], [11.2979, 4.0225, 12.1551], [4.2304, -1.9045, 13.6804], [11.2973, 4.0551, 14.9125], [7.0655, -5.9906, 10.7481], [14.1037, -0.0107, 12.1449], [7.0236, -5.9875, 13.5972], [14.0797, 0.0053, 14.8991], [1.1151, 2.0233, 16.3755]]}}}, "across [-110]": {"the hops in one period of r²SCAN's route, each in some orientation and sense": [3], "limiting hop": {"r²SCAN": 3, "PBEsol": 3, "RPBE": 3}, "migration barrier, eV": {"r²SCAN": 0.62, "PBEsol": 0.52, "RPBE": 0.51, "spread": "0.11 eV, or 21% of their mean size"}, "rates": {"r²SCAN unstable mode, i THz": 1.5, "r²SCAN Vineyard prefactor from form 1, in the fixed cell, THz": 17.0, "log10 of the passages over one such saddle each way, per second, over the number of defects in the lowest form": {"100 °C": {"r²SCAN": 4.8, "PBEsol": 6.2, "RPBE": 6.3, "spread": 1.5}, "300 °C": {"r²SCAN": 7.8, "PBEsol": 8.6, "RPBE": 8.7, "spread": 0.9}, "400 °C": {"r²SCAN": 8.6, "PBEsol": 9.3, "RPBE": 9.4, "spread": 0.8}}}, "log10 of the defect's own diffusion coefficient at 300 °C, in cm²/s": {"r²SCAN": -6.5, "PBEsol": -5.6, "RPBE": -5.5}, "limiting saddle, in r²SCAN": {"moving atoms": [{"element": "Al", "off the straight line": 0.38, "neighbours": {"Al": "1 at 2.63, 1 at 2.64, 2 at 2.75, 1 at 2.86"}, "Bader charge": 0.01}, {"element": "Al", "off the straight line": 0.38, "neighbours": {"Al": "1 at 2.63, 1 at 2.64, 2 at 2.75, 1 at 2.86"}, "Bader charge": 0.01}], "structure": {"elements, in order": "Al85", "positions": [[0.0, 0.0, 6.5], [9.8868, -5.9923, 7.9124], [0.0, 0.0, 9.3248], [2.8248, 0.0, 6.5], [4.2372, 1.9974, 7.9124], [2.8248, 0.0, 9.3248], [5.6496, -3.9949, 6.5], [7.062, -1.9974, 7.9124], [5.6496, -3.9949, 9.3248], [5.6496, 0.0, 6.5], [7.062, 1.9974, 7.9124], [5.6496, 0.0, 9.3248], [5.6496, 3.9949, 6.5], [7.062, 5.9923, 7.9124], [5.6496, 3.9949, 9.3248], [8.4744, -3.9949, 6.5], [9.8868, -1.9974, 7.9124], [8.4744, -3.9949, 9.3248], [8.4744, 0.0, 6.5], [9.8868, 1.9974, 7.9124], [8.4744, 0.0, 9.3248], [8.4744, 3.9949, 6.5], [9.8868, 5.9923, 7.9124], [8.4744, 3.9949, 9.3248], [11.2992, -3.9949, 6.5], [12.7116, -1.9974, 7.9124], [11.2992, -3.9949, 9.3248], [11.2992, 0.0, 6.5], [12.7116, 1.9974, 7.9124], [11.2992, 0.0, 9.3248], [11.2992, 3.9949, 6.5], [4.2372, -1.9974, 7.9124], [11.2992, 3.9949, 9.3248], [14.124, 0.0, 6.5], [7.062, -5.9923, 7.9124], [14.124, 0.0, 9.3248], [9.8829, -5.9938, 10.6987], [-0.0227, 0.0092, 12.1831], [9.9704, -6.0002, 13.4345], [0.0202, 0.1546, 15.0286], [4.2422, 2.0092, 10.7316], [2.8266, -0.0167, 12.1191], [4.3052, 1.9856, 13.5735], [2.8462, 0.0556, 14.914], [7.0659, -1.9959, 10.6987], [5.6271, -4.0104, 12.1476], [6.9783, -1.9894, 13.4344], [5.6084, -3.8777, 14.9514], [7.0817, 2.0013, 10.7684], [5.6477, 0.0169, 12.1191], [7.0925, 1.9418, 13.6967], [5.6281, -0.0557, 14.9142], [7.062, 5.997, 10.7709], [5.6818, 4.0046, 12.1599], [7.0687, 6.0352, 13.7043], [5.6667, 3.9736, 14.9135], [9.8937, -1.9905, 10.7516], [8.4744, -3.9948, 12.1506], [9.8697, -2.1046, 13.6798], [8.0037, -2.7683, 15.7391], [9.8868, 1.9929, 10.7709], [8.497, -0.009, 12.1832], [9.8802, 1.9547, 13.7046], [8.4542, -0.1545, 15.0286], [9.8671, 5.9885, 10.7684], [8.4744, 3.9949, 12.1718], [9.8562, 6.048, 13.6965], [8.4744, 3.9951, 14.9354], [12.7196, -1.9861, 10.7664], [11.3217, -3.9793, 12.1476], [12.7137, -2.017, 13.6691], [11.3403, -4.1119, 14.9513], [12.7038, 1.9862, 10.7664], [11.2964, -0.0216, 12.1732], [12.7096, 2.0171, 13.6691], [11.3051, -0.0378, 14.9253], [4.2322, -2.0092, 10.7315], [11.267, 3.9851, 12.1599], [4.1691, -1.9855, 13.5733], [11.282, 4.0164, 14.9135], [7.0552, -5.9992, 10.7515], [14.1269, 0.0218, 12.1732], [7.0793, -5.8848, 13.6799], [14.1184, 0.0379, 14.9252], [0.4706, 2.7685, 15.7395]]}}}}, "repeated in a wider and thicker slab of 160 sites, with no vibrations": {"formation energy, eV": {"r²SCAN": 0.24, "PBEsol": 0.2, "RPBE": 0.14}, "migration barrier, eV": {"along [-110]": {"r²SCAN": 0.45, "PBEsol": 0.38, "RPBE": 0.38}, "across [-110]": {"r²SCAN": 0.45, "PBEsol": 0.38, "RPBE": 0.38}}}, "for reference, copper's adatom on (111), calculated alike": {"migration barrier, eV": {"r²SCAN": 0.05, "PBEsol": 0.05, "RPBE": 0.05}, "activation energy, with its formation, eV": {"r²SCAN": 0.94, "PBEsol": 0.99, "RPBE": 0.75}}, "run_times": ["r²SCAN relaxation of the crystal, and its stresses in each functional, in the DFT code (1 atoms): 11 s on 16 vCPUs (AMD EPYC).", "r²SCAN relaxation of the clean face in the DFT code, 2 runs (7 to 10 atoms): 5 s each on 16 vCPUs (AMD EPYC).", "r²SCAN relaxation, 7 runs (84 to 161 atoms): 7 to 11 s each on one H200.", "r²SCAN single point, with a search for lower electronic states, in the DFT code, 14 runs (84 to 161 atoms): 11 to 22 s each on one H200.", "PBEsol single point, with a search for lower electronic states, in the DFT code, 14 runs (84 to 161 atoms): 9 to 18 s each on one H200.", "RPBE single point, with a search for lower electronic states, in the DFT code, 14 runs (84 to 161 atoms): 9 to 20 s each on one H200.", "r²SCAN vibrations in the DFT code, 4 runs (84 to 85 atoms): 11 to 141 s each on one H200.", "search for forms and paths on a learned potential, 2 runs (85 to 161 atoms): 302 to 719 s each on 16 vCPUs (AMD EPYC).", "r²SCAN single points on proposed structures in the DFT code, 4 runs (85 to 161 atoms): 8 to 15 s each on one H200.", "r²SCAN climbing-image elastic band in the DFT code, 9 runs (85 to 161 atoms): 13 to 29 s each on one H200."]}